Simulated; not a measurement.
{"material": "amorphous SiO₂/largely crystalline HfO₂ with an oxide layer of 50% Lu and 50% Sc", "family": "dipole layers between amorphous silica and largely crystalline hafnia", "design": {"dopant": "Sc", "codopant": "Lu", "share": 50}, "added_cations_1e14_per_cm2": {"Lu": 3.63, "Sc": 3.63}, "method": "Learned potentials made this structure. NEP89 quenched the two films, and PET-MAD relaxed them, and then, with every mass set to 25 u, melted the middle of the stack at 5000 K, held it at 3200 K for 4.5 ps, cooled it to 1400 K in 9 ps and then to 100 K, and relaxed it. r²SCAN at 500 eV (PAW, Γ point, dipole correction) then relaxed it for up to 12 steps, towards 0.12 eV/Å. Atoms tagged 0 stayed where the potentials put them, and those tagged 2 moved as one body. The undoped stacks' and crystalline oxides' values were calculated beforehand in the DFT code, with the same PAW files. A threshold shift is the vacuum step of a blank, which is the same stack with a layer of HfO₂, less this stack's.", "check_against_measurements": "This method missed its check: for six elements, differences between mean shifts were 0.32 V off, where 0.25 was allowed and predicting no change gives 0.44. That supports a large change's direction, and not its size. The other quantities are unchecked. No measured shift was compared for Lu. Measured with Sc alone, in other stacks: −0.05 V for a whole film of its oxide, with fixed charge taken out (Adachi et al., ECS Transactions 11(4), 157, 2007).", "limits": "There is no silicon channel, gate metal or fixed charge, and the layer was put at the interface by hand. The potentials have no explicit long-range electrostatics. PET-MAD's energies favour large dipoles more than r²SCAN's do, so it probably exaggerates differences between layers. The slab's free faces can set its gap. The melt's height is fixed by an assumed volume for each oxide, which the added thickness mostly repeats.", "note": "This is one small glass. Its step scatters from glass to glass by 0.6 to 1.2 V, depending on the layer, so only the mean of many is a prediction. A state's shares are as the DFT code divides it among the atoms, and another division would give other shares.", "zero_of_the_shifts": "The blank only adds HfO₂ to HfO₂, which should shift nothing, yet its vacuum step lies 0.26 ± 0.05 V from that of the stack with no layer, for an unknown cause. So the zero of these shifts is unsure by about that much, and those from the blank were mostly more negative than the measured ones. This layer's mean shift is negative from the blank and positive from the stack with no layer, so the calculation doesn't show which way it moves a threshold.", "threshold_shift_of_all_cells_V": {"mean": -0.151, "standard_error": 0.079, "cells": 128, "mean_from_the_stack_with_no_layer": 0.113}, "r2SCAN": {"vacuum_step_hafnia_less_silica_eV": -0.533, "slab_gap_eV": 3.936, "highest_filled_state_shares": {"O": 0.89, "Si": 0.02, "Hf": 0.02, "Lu": 0.07, "Sc": 0.01}, "lowest_empty_state_shares": {"O": 0.36, "Si": 0.03, "Hf": 0.14, "Lu": 0.04, "Sc": 0.44}, "threshold_shift_V": -1.094, "largest_force_left_eV_per_angstrom": 0.462, "dopants": {"Lu": {"effective_coordination_number": 4.73, "oxygen_bond_angstrom": 2.116, "share_of_its_oxygens_on_Si": 0.56, "share_of_its_oxygens_on_Hf": 0.56}, "Sc": {"effective_coordination_number": 4.92, "oxygen_bond_angstrom": 2.065, "share_of_its_oxygens_on_Si": 0.1, "share_of_its_oxygens_on_Hf": 0.95}}, "Si_O_Si_bridges": 41, "oxygens_on_one_Si": 15, "O_O_bonds": 0}, "structure_from_the_learned_potentials": {"cell_angstrom": [10.5, 10.5, 29.0], "elements": "O O O Si O Si Si Si O O O O O O Si O Si Si O O O O O O Si O Si O O Si Si Si O Si O O O Si Si O O O O O O O O Si O O O Si O Si O O O O O O Si O Si O Si O Si O Si O Si O O O O O O O Hf O O O O O O Hf Hf Hf O Hf O Hf O O Hf O O O O O O O O O O Hf O O Hf O O O O Hf O Hf Hf O O O O Hf O Hf O O Hf O O O Hf Hf O O Hf Hf Hf Hf O Hf Hf O O Hf O O Lu Lu O O Sc Lu O Sc Lu O Sc Sc O O O O O O", "tags": "10100011111111100111100011000101010111110011101110101110000000100111000011211211212212221111122212121121122211221111222221211221111121222221222111111111111111111111", "positions_angstrom": [[2.594, 8.859, 12.804], [4.009, 0.845, 5.818], [4.882, 5.743, 10.5], [4.506, 9.771, 5.932], [3.148, 3.468, 6.285], [2.521, 4.906, 6.881], [3.411, 5.82, 9.735], [8.938, 2.976, 9.328], [2.263, 9.635, 15.12], [7.127, 3.783, 12.824], [1.369, 2.68, 15.29], [8.338, 10.188, 11.726], [2.562, 4.882, 10.762], [6.489, 8.13, 11.355], [6.052, 0.624, 14.008], [4.399, 2.02, 8.178], [7.486, 9.611, 6.124], [3.602, 1.716, 9.631], [5.755, 1.772, 15.147], [4.165, 2.704, 10.813], [6.246, 9.967, 9.778], [7.993, 0.663, 5.983], [10.472, 0.589, 6.367], [8.596, 8.468, 5.71], [3.569, 9.158, 14.135], [7.232, 5.852, 11.3], [9.773, 7.464, 6.266], [3.448, 8.718, 5.221], [9.188, 4.302, 8.395], [0.94, 2.233, 10.813], [3.411, 1.947, 6.88], [7.439, 5.435, 12.883], [0.634, 7.739, 5.376], [8.354, 8.418, 15.752], [2.069, 1.305, 7.538], [0.308, 0.763, 11.232], [10.325, 0.142, 13.671], [7.433, 9.297, 10.681], [3.108, 3.646, 11.678], [7.692, 2.691, 10.408], [2.666, 6.396, 6.173], [0.243, 10.16, 8.763], [8.559, 8.645, 9.727], [3.488, 0.174, 10.02], [8.926, 5.744, 13.435], [9.349, 5.873, 6.193], [2.019, 2.248, 9.648], [9.598, 0.546, 12.299], [0.462, 8.31, 10.513], [8.902, 1.745, 8.261], [4.706, 10.231, 13.748], [9.834, 4.478, 6.906], [3.007, 7.349, 9.708], [7.493, 2.449, 12.006], [10.178, 3.092, 10.345], [1.863, 9.152, 7.062], [10.144, 7.732, 7.842], [6.03, 9.548, 5.351], [9.42, 3.087, 6.101], [0.948, 4.583, 7.055], [9.185, 1.55, 6.661], [3.348, 5.159, 8.239], [6.108, 6.778, 10.466], [7.209, 9.273, 7.687], [2.166, 7.961, 5.947], [6.391, 1.371, 12.567], [10.104, 8.666, 9.212], [6.299, 5.676, 14.047], [1.078, 0.036, 7.423], [4.611, 9.432, 7.53], [5.838, 8.989, 8.485], [5.655, 7.423, 8.873], [0.422, 1.062, 20.13], [5.696, 7.711, 20.134], [1.648, 4.33, 23.726], [9.331, 4.158, 15.648], [9.654, 5.99, 18.883], [4.086, 0.821, 23.776], [9.844, 8.018, 18.289], [8.178, 8.005, 19.434], [1.683, 2.583, 21.77], [8.675, 9.499, 16.957], [1.646, 0.83, 23.723], [6.899, 7.824, 23.727], [8.925, 1.663, 16.434], [5.524, 4.324, 22.253], [0.276, 4.327, 22.251], [8.192, 6.073, 23.351], [2.948, 0.706, 19.944], [6.807, 2.595, 19.572], [6.379, 6.046, 18.092], [4.513, 6.228, 19.238], [5.781, 4.458, 20.106], [4.089, 4.323, 23.777], [5.524, 0.822, 22.254], [9.337, 0.826, 23.779], [4.069, 7.909, 14.994], [1.685, 9.575, 21.769], [0.412, 7.926, 20.179], [9.34, 4.325, 23.776], [0.557, 2.715, 18.022], [9.106, 7.053, 16.55], [9.655, 2.578, 21.961], [5.603, 0.836, 20.118], [7.947, 0.889, 18.969], [8.19, 9.573, 23.352], [9.66, 9.578, 21.963], [4.407, 2.573, 21.963], [7.6, 5.955, 19.609], [1.272, 7.307, 17.884], [6.934, 6.076, 21.768], [9.658, 6.075, 21.957], [2.979, 7.499, 19.905], [2.379, 3.725, 16.609], [6.868, 7.978, 15.609], [7.096, 0.772, 16.728], [8.189, 2.575, 23.354], [4.409, 9.572, 21.961], [6.935, 9.569, 21.77], [6.899, 4.327, 23.724], [1.648, 7.824, 23.72], [4.321, 0.764, 18.452], [1.685, 6.072, 21.764], [2.019, 9.327, 19.65], [3.221, 9.609, 17.96], [4.409, 6.073, 21.96], [0.273, 0.828, 22.253], [5.918, 2.155, 17.817], [8.198, 3.934, 19.058], [0.617, 4.234, 20.164], [0.809, 8.858, 13.969], [1.784, 2.514, 19.677], [9.34, 7.823, 23.773], [0.53, 9.676, 18.26], [0.276, 7.824, 22.248], [5.527, 7.822, 22.254], [2.94, 6.072, 23.349], [2.939, 2.574, 23.352], [4.089, 7.822, 23.777], [1.379, 6.077, 19.6], [2.94, 9.571, 23.351], [6.932, 2.573, 21.771], [6.896, 0.824, 23.724], [10.046, 6.005, 15.114], [1.201, 7.091, 14.773], [9.4, 8.306, 14.497], [2.416, 9.022, 10.626], [5.259, 3.758, 14.34], [5.912, 10.006, 17.788], [3.106, 2.344, 17.969], [9.996, 2.399, 14.92], [9.91, 0.903, 18.235], [4.029, 6.914, 17.461], [2.679, 8.093, 16.696], [5.497, 6.543, 15.977], [4.094, 4.504, 15.9], [6.778, 9.466, 19.61], [9.791, 4.243, 17.736], [2.94, 4.865, 19.091], [3.815, 4.027, 13.028], [7.266, 10.41, 14.791], [0.904, 5.079, 16.714], [8.944, 2.01, 12.717], [1.714, 2.835, 12.097]]}, "structure_after_r2SCAN": {"cell_angstrom": [10.5, 10.5, 29.0], "elements": "O O O Si O Si Si Si O O O O O O Si O Si Si O O O O O O Si O Si O O Si Si Si O Si O O O Si Si O O O O O O O O Si O O O Si O Si O O O O O O Si O Si O Si O Si O Si O Si O O O O O O O Hf O O O O O O Hf Hf Hf O Hf O Hf O O Hf O O O O O O O O O O Hf O O Hf O O O O Hf O Hf Hf O O O O Hf O Hf O O Hf O O O Hf Hf O O Hf Hf Hf Hf O Hf Hf O O Hf O O Lu Lu O O Sc Lu O Sc Lu O Sc Sc O O O O O O", "tags": "10100011111111100111100011000101010111110011101110101110000000100111000011211211212212221111122212121121122211221111222221211221111121222221222111111111111111111111", "positions_angstrom": [[2.454, 8.694, 12.178], [4.009, 0.845, 5.818], [4.468, 6.177, 10.624], [4.506, 9.771, 5.932], [3.148, 3.468, 6.285], [2.521, 4.906, 6.881], [3.148, 5.96, 9.659], [8.913, 2.997, 9.294], [1.971, 9.662, 14.353], [6.874, 3.714, 12.647], [1.042, 3.261, 14.84], [8.312, 10.254, 11.537], [2.31, 4.974, 10.643], [6.468, 8.116, 11.377], [5.804, 0.498, 13.445], [4.399, 2.02, 8.178], [7.486, 9.611, 6.124], [3.6, 1.818, 9.638], [5.425, 1.614, 14.575], [4.085, 2.914, 10.744], [6.208, 9.945, 9.766], [7.993, 0.663, 5.983], [10.472, 0.589, 6.367], [8.596, 8.468, 5.71], [3.295, 9.106, 13.521], [6.93, 5.732, 11.078], [9.773, 7.464, 6.266], [3.448, 8.718, 5.221], [9.188, 4.302, 8.395], [0.908, 2.273, 10.769], [3.411, 1.947, 6.88], [7.213, 5.36, 12.666], [0.634, 7.739, 5.376], [7.897, 8.755, 14.941], [2.069, 1.305, 7.538], [0.254, 0.818, 11.163], [10.172, 0.164, 13.542], [7.387, 9.262, 10.657], [2.967, 3.817, 11.591], [7.587, 2.785, 10.23], [2.666, 6.396, 6.173], [0.243, 10.16, 8.763], [8.462, 8.542, 9.679], [3.568, 0.286, 10.039], [8.731, 5.672, 13.071], [9.349, 5.873, 6.193], [1.987, 2.262, 9.604], [9.494, 0.647, 12.194], [0.263, 8.448, 10.666], [8.902, 1.745, 8.261], [4.498, 10.114, 13.137], [9.834, 4.478, 6.906], [2.565, 7.391, 9.316], [7.327, 2.448, 11.785], [10.12, 3.115, 10.34], [1.863, 9.152, 7.062], [10.144, 7.732, 7.842], [6.03, 9.548, 5.351], [9.42, 3.087, 6.101], [0.948, 4.583, 7.055], [9.185, 1.55, 6.661], [3.348, 5.159, 8.239], [5.908, 6.847, 10.463], [7.209, 9.273, 7.687], [2.166, 7.961, 5.947], [6.24, 1.288, 12.081], [10.006, 8.652, 9.235], [6.12, 5.634, 13.833], [1.078, 0.036, 7.423], [4.611, 9.432, 7.53], [5.838, 8.989, 8.485], [5.655, 7.423, 8.873], [-0.223, 1.252, 19.541], [5.138, 7.842, 19.506], [1.025, 4.461, 23.078], [8.928, 4.356, 15.408], [9.049, 6.222, 18.285], [3.464, 0.952, 23.128], [9.257, 8.244, 17.644], [7.629, 8.235, 18.848], [1.06, 2.714, 21.122], [8.174, 9.689, 16.341], [1.024, 0.961, 23.075], [6.277, 7.956, 23.079], [8.322, 1.851, 15.892], [4.902, 4.455, 21.605], [-0.347, 4.458, 21.603], [7.57, 6.204, 22.703], [2.326, 0.786, 19.284], [6.164, 2.78, 18.947], [5.898, 6.206, 17.555], [3.974, 6.328, 18.652], [5.084, 4.531, 19.466], [3.467, 4.454, 23.129], [4.901, 0.953, 21.606], [8.714, 0.957, 23.131], [3.723, 7.887, 14.44], [1.062, 9.706, 21.121], [-0.152, 8.038, 19.546], [8.717, 4.456, 23.128], [0.034, 2.733, 17.354], [8.68, 7.333, 15.9], [9.033, 2.709, 21.313], [4.977, 0.995, 19.479], [7.309, 1.0, 18.37], [7.568, 9.704, 22.704], [9.038, 9.709, 21.315], [3.785, 2.704, 21.315], [7.094, 6.205, 19.065], [0.777, 7.665, 17.305], [6.312, 6.206, 21.119], [9.036, 6.206, 21.309], [2.426, 7.559, 19.294], [2.078, 4.094, 16.291], [6.471, 8.107, 14.937], [6.61, 0.839, 16.223], [7.567, 2.706, 22.706], [3.786, 9.703, 21.313], [6.313, 9.7, 21.122], [6.276, 4.458, 23.075], [1.026, 7.955, 23.072], [3.738, 0.858, 17.819], [1.063, 6.203, 21.116], [1.461, 9.367, 18.978], [2.669, 9.721, 17.298], [3.787, 6.204, 21.312], [-0.349, 0.96, 21.605], [5.371, 2.28, 17.15], [7.614, 4.106, 18.619], [-0.015, 4.357, 19.422], [0.468, 8.775, 13.157], [1.208, 2.581, 19.051], [8.718, 7.954, 23.125], [-0.052, 9.886, 17.713], [-0.346, 7.955, 21.6], [4.905, 7.953, 21.606], [2.318, 6.203, 22.701], [2.316, 2.705, 22.704], [3.466, 7.953, 23.129], [0.81, 6.224, 18.843], [2.318, 9.702, 22.703], [6.31, 2.704, 21.122], [6.274, 0.955, 23.075], [9.728, 6.127, 14.793], [0.872, 7.229, 14.318], [9.03, 8.406, 13.763], [2.265, 9.213, 10.174], [5.048, 3.753, 14.2], [5.336, 10.085, 17.189], [2.611, 2.488, 17.405], [9.714, 2.693, 14.702], [9.288, 1.039, 17.683], [3.474, 6.989, 16.879], [2.201, 8.202, 15.995], [5.146, 6.693, 15.52], [3.882, 4.625, 15.656], [6.196, 9.625, 19.013], [9.305, 4.353, 17.467], [2.398, 4.94, 18.464], [3.657, 4.299, 12.906], [7.071, 10.333, 14.218], [0.469, 5.349, 16.589], [8.772, 2.082, 12.55], [1.669, 2.894, 12.032]]}, "run_times": ["melt and quench of 2 cells with the learned potential PET-MAD, 64 runs (164 atoms): 2,068 to 5,318 s each on 4 vCPUs (AMD EPYC, Intel Xeon).", "r²SCAN relaxation, 128 runs (164 atoms): 130 to 958 s each on 16 vCPUs (AMD EPYC, Intel Xeon).", "HSE06 single point, 4 runs (164 atoms): 495 to 709 s each on 16 vCPUs (AMD EPYC)."]}